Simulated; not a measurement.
{"formula": "BaCaZr2O6", "space_group": "Imm2", "property": "Seebeck coefficient against doping and temperature", "of": {"carriers": "holes"}, "method": {"name": "Boltzmann equation at a constant relaxation time, on HSE06's bands with spin–orbit coupling, as our own script fitted them to its levels and r²SCAN's", "program": "The DFT code and BoltzTraP2 26.3.1", "known_error": "In our only tests with gaps over 1 eV in r²SCAN, on three oxides and TiCoSb, whose gaps reach 2.2 eV, it fell short of all 14 measured coefficients, typically by a third."}, "notes": ["BoltzTraP2 interpolated the bands from 223 k-points that symmetry leaves distinct, and misses further points near the edges by about 2 meV.", "Each mass is that of one parabolic band with as many holes and the same conductivity or Seebeck coefficient.", "The values without an axis are for grains of all orientations side by side.", "While one sign of carrier conducts, the coefficient depends on how the relaxation time changes with energy, and not on its length. The second set of values has scattering in proportion to the density of states, which in doped crystals missed measurements by more, nearly always falling short, and sometimes had the wrong sign.", "Doping only moves the Fermi level in the static crystal's bands, which is crude at 10²¹ per cm³. Phonon drag and polarons are left out, and whether the crystal can be so doped or so heated isn't calculated.", "The remaining notes are on the crystal's structure and ground state.", "The gap in r²SCAN is typically 20 to 30% too narrow, by our tests."], "caution": "Some of these results are doubtful; see the notes after them.", "values": {"net_doping_per_cm3": [1e+18, 1e+19, 1e+20, 1e+21], "seebeck_coefficient_microvolt_per_K": {"300 K": [702, 504, 312, 144], "600 K": [797, 599, 401, 209], "900 K": [845, 647, 449, 253]}, "seebeck_coefficient_with_scattering_by_density_of_states_microvolt_per_K": {"300 K": [598, 401, 211, 73], "600 K": [718, 520, 323, 143], "900 K": [781, 583, 386, 195]}, "seebeck_coefficient_by_axis_microvolt_per_K": {"a": {"300 K": [690, 492, 299, 132], "600 K": [783, 585, 387, 196], "900 K": [834, 636, 438, 244]}, "b": {"300 K": [765, 567, 369, 178], "600 K": [836, 638, 440, 242], "900 K": [877, 678, 480, 283]}, "c": {"300 K": [691, 493, 301, 138], "600 K": [786, 588, 390, 198], "900 K": [830, 632, 434, 238]}}, "conductivity_over_relaxation_time_1e18_per_ohm_m_s": {"300 K": [0.012, 0.12, 1.2, 11], "600 K": [0.0092, 0.092, 0.92, 8.5], "900 K": [0.0071, 0.071, 0.71, 6.7]}, "conductivity_over_relaxation_time_by_axis_1e18_per_ohm_m_s": {"a": {"300 K": [0.016, 0.16, 1.6, 13], "600 K": [0.011, 0.11, 1.1, 9.6], "900 K": [0.0079, 0.079, 0.78, 7.3]}, "b": {"300 K": [0.0059, 0.059, 0.62, 7.4], "600 K": [0.0067, 0.067, 0.67, 6.8], "900 K": [0.0061, 0.061, 0.61, 6.0]}, "c": {"300 K": [0.015, 0.14, 1.4, 12], "600 K": [0.01, 0.1, 1.0, 9.1], "900 K": [0.0073, 0.073, 0.73, 6.8]}}, "fermi_level_below_the_valence_band_top_eV": {"300 K": [-0.14, -0.08, -0.01, 0.07], "600 K": [-0.35, -0.23, -0.11, 0.02], "900 K": [-0.59, -0.41, -0.23, -0.04]}, "conductivity_mass_in_electron_masses": {"300 K": [2.3, 2.3, 2.3, 2.6], "600 K": [3.0, 3.1, 3.1, 3.3], "900 K": [4.0, 4.0, 4.0, 4.2]}, "seebeck_mass_in_electron_masses": {"300 K": [5.0, 5.1, 5.2, 5.8], "600 K": [5.2, 5.3, 5.3, 5.2], "900 K": [5.1, 5.1, 5.1, 5.0]}, "highest_power_factor_over_relaxation_time_1e10_W_per_m_K2_s": {"300 K": 23, "600 K": 37, "900 K": 43}, "doping_at_that_power_factor_per_cm3": {"300 K": 1e+21, "600 K": 1e+21, "900 K": 1e+21}, "seebeck_coefficient_at_that_power_factor_microvolt_per_K": {"300 K": 144, "600 K": 209, "900 K": 253}, "gap_of_these_bands_eV": 5.24}, "structure": {"cell": {"a": 5.873, "b": 8.176, "c": 5.823}, "sites": [["Ba", "2a", 0, 0, 0], ["Ca", "2b", 0, 0.5, 0.0279], ["Zr", "4d", 0, 0.2506, 0.5037], ["O", "2a", 0, 0, 0.4438], ["O", "2b", 0, 0.5, 0.6095], ["O", "8e", 0.2332, 0.2955, 0.2328]], "relaxed_in": "r²SCAN", "starting_structure": "a calculated one from the Materials Project"}, "ground_state": {"method": "r²SCAN", "program": "dft", "energy_above_hull_meV_per_atom": 44, "magnetic_order": "none"}, "notes_on_the_results": {"notes": ["The bands are r²SCAN's, corrected by a fit to HSE06's own levels at 56 k-points. Near the edges the fit misses a point that is left out of it by about 3 meV, on average.", "The bands have a gap of 5.24 eV, against a gap of 4.25 eV in r²SCAN with spin–orbit coupling.", "Within 0.3 eV of their top, the valence bands have maxima at the zone-boundary point k = (0, 1, 0) (one valley), at the zone-boundary point k = (0.5, 0, 0.5) (2 valleys, 0.04 eV lower), at Γ (one valley, 0.05 eV lower), at a point near k = (0.07, 0.2, 0.01) (2 valleys, in one spin–orbit branch, 0.18 eV lower) and further off at other points. Here k is in the reciprocal axes of the conventional cell. Valleys with a barrier of under 15 meV between them count as one. Where the coupling parts the spins, a valley that is named for a point may lie beside it.", "The highest power factor is sought among the dopings of 10¹⁷ to 10²¹ per cm³ that give the coefficient the carriers' own sign, and leave the Fermi level within 0.5 eV of the gap. At 300, 600 and 900 K it is still rising at one of those limits.", "The remaining notes are on the crystal's structure and ground state.", "Learned potentials relaxed some other structures of this formula and put them higher, and DFT didn't calculate them, so one may still be lower."]}, "run_times": {"this_property": ["r²SCAN+SOC single point with band energies, 4 runs (10 atoms, 4×4×4 k-mesh): from 11 s (bands at 58 k-points) to 24 s (bands at 94 k-points) on 16 vCPUs, summing to 72 s.", "r²SCAN+SOC single point with band energies, 2 runs (10 atoms, 4×4×4 k-mesh): 15 s (bands at 8 k-points) and 33 s (bands at 4 k-points) on 4 vCPUs.", "Gaussian-process model of a hybrid's correction to the bands, 3 runs: 2 to 4 s each on 4 vCPUs (AMD EPYC), summing to 8 s.", "HSE06+SOC single point with band energies, 2 runs (10 atoms, 3×3×3 k-mesh, light settings): 56 s (bands at 20 k-points) and 88 s (bands at 28 k-points) on 16 vCPUs (AMD EPYC).", "BoltzTraP2, band interpolation and Boltzmann transport (10 atoms, 24 bands, 223 irreducible k-points): 14 s on 4 vCPUs (AMD EPYC).", "BoltzTraP2, band interpolation and search for valleys (10 atoms, 24 bands, 223 irreducible k-points): 6 s on 4 vCPUs (AMD EPYC).", "Together these used 63 vCPU-minutes."]}}